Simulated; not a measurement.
{"formula": "Ca2LaS3", "space_group": "Immm", "property": "Bader charges", "method": {"name": "r²SCAN, with Bader's analysis of the density", "program": "our DFT code", "known_error": "In our tests on over 100 crystals, our DFT code's and VASP's mean charges of an element differed by 0.01 e in the median, and by about 0.3 e at most, in perchlorates, where our DFT code's match a calculation with all the electrons."}, "notes": ["A Bader charge is not an oxidation state: in a salt it's usually smaller, and in an alloy it also counts how the atoms share the space.", "Our own script averages the atoms' charges, and gives any maximum of the density on a bond between two like atoms of a non-metal or metalloid to those atoms.", "Electrons between the atoms, as in an electride, count as an atom's unless the density has a maximum there."], "structure": {"cell": {"a": 4.054, "b": 5.774, "c": 12.266}, "sites": [["Ca", "4i", 0, 0, 0.3329], ["La", "2a", 0, 0, 0], ["S", "2d", 0.5, 0, 0.5], ["S", "4j", 0.5, 0, 0.1725]], "relaxed_in": "r²SCAN", "starting_structure": "a calculated one from the Alexandria database"}, "values": {"mean_charges_e": {"Ca": 1.47, "La": 1.7, "S": -1.55}, "mean_basin_volumes_Å3": {"Ca": 13.6, "La": 22.1, "S": 31.4}}, "ground_state": {"method": "r²SCAN", "program": "our DFT code", "energy_above_hull_meV_per_atom": 58, "magnetic_order": "none"}, "run_times": {"this_property": ["Our DFT code, r²SCAN single point with Bader charges (6 atoms, 576 k-points): 22 s on 4 vCPUs (Intel Xeon)."]}}